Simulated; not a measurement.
{"formula": "Cu2Al2Te3S", "space_group": "C2", "property": "point defect", "of": {"defect": "N on Te's site", "site": ["Te", "4c", 0.2496, 0.7212, 0.7611]}, "method": {"name": "DD-RSH-CAM supercell at one k-point, with the atoms held where r²SCAN+rVV10 left them after a search in PBEsol, and corrected for its size", "program": "VASP 6.6.1, with our DFT code for the band gap and the permittivities, and pydefect 0.10.1 for the correction", "known_error": "Four deep acceptors' levels were 0.4 to 1.2 eV deeper than measured."}, "notes": ["Only the nearest neighbours are listed, so longer bonds may be left out.", "A shallow level's depth isn't the hybrid's own, since the model takes its mass and permittivity from the study in r²SCAN.", "The remaining notes are on the crystal's structure and ground state.", "r²SCAN+rVV10 puts Cu's and Ag's filled d levels too high, so such a compound's gap is typically 0.6 to 1.1 eV too narrow, and can close."], "caution": "Some of these results are doubtful; see the notes after them.", "values": {"host_band_gap_eV": 2.47, "stable_charges": [0, -1], "transition_levels": [{"charges": "0/-1", "above_valence_band_eV": 0.06, "below_conduction_band_eV": 2.41, "kind": "shallow acceptor"}]}, "structure": {"cell": {"a": 12.879, "b": 5.823, "c": 5.836, "beta": 116.21}, "sites": [["Cu", "4c", 0.1137, 0, 0.8369], ["Al", "4c", 0.1178, 0.4522, 0.387], ["Te", "2a", 0, 0.7277, 0], ["Te", "4c", 0.2496, 0.7212, 0.7611], ["S", "2b", 0, 0.229, 0.5]], "relaxed_in": "r²SCAN+rVV10", "starting_structure": "a calculated one from the Open Quantum Materials Database"}, "ground_state": {"method": "r²SCAN+rVV10", "program": "our DFT code", "energy_above_hull_meV_per_atom": 33, "magnetic_order": "none"}, "notes_on_the_results": {"notes": ["Charges from +1 to −1 were calculated, in a supercell of 48 atoms whose images lie 10.9 Å apart. There, at one mean-value k-point, away from Γ, VASP relaxed nine defect structures with PBEsol, and then, with r²SCAN+rVV10, the best at each charge that the defect held. A relaxation stops, often at its first step in the second functional, once it is predicted to gain under 4 meV more in the first or 8 meV in the second, and that gain is counted. One that runs out of steps may have up to 50 meV left. The size correction (after Kumagai and Oba) uses a static permittivity of 9.6 to 10.1 by axis. Of two sites it is on the one that is lowest at a charge of −1, by 0.10 eV in PBEsol. Its other charges were started only there, and on another site its levels may differ.", "VASP then ran DD-RSH-CAM on two of the defect's structures and on the perfect cell, with the atoms held. Those are the states that were stable in r²SCAN or might become so, and the hybrid hasn't tested any other charge. The valence-band top is the perfect cell's highest level, moved by r²SCAN's step from its k-point to the true top, and the gap of 2.5 eV is DD-RSH-CAM's by our DFT code. These values leave out spin–orbit coupling, which narrows the ground state's gap by 0.07 eV. DD-RSH-CAM's share of exact exchange falls from 100% at short range to 12% at long range, which is the inverse of the crystal's electronic permittivity, and is half way between at 0.4 Å. In our tests DD-RSH-CAM gives Cu₂O its measured gap, but makes those of CuCl, CuBr and CuI 0.5 to 0.8 eV too wide.", "As the Fermi level rises through the gap, the defect's charge goes from 0 to −1. (0/−1) is shallow: no deeper state of its hole was found, and a hydrogen-like model with a calculated band mass of 0.42 free-electron masses binds it by roughly 0.059 eV. No positive state was found to be stable in the gap.", "Counting from the valence-band top, the study from r²SCAN+rVV10's energies, in HSE06's gap of 2.1 eV, has (0/−1) shallow, about 0.059 eV from the valence-band top by a hydrogen-like model.", "At a charge of −1, it has 2 Al at 1.84 Å and 2 Cu at 2.00 Å, where Te had 2 Cu at 2.57 Å and 2 Al at 2.61 Å, and lies 0.3 Å off the site, and 2 Cu atoms have moved 0.8 Å towards the defect's site.", "In DD-RSH-CAM some of the charge is in a band at a charge of 0, so that state is left out.", "At a charge of −1, DD-RSH-CAM leaves a force of 0.8 eV/Å, net of any in the perfect cell, on an atom, so that state might gain up to some tenths of an eV by relaxing.", "These further numbers aren't settled. A state at a charge of 0 isn't counted, since some of the charge is in a band. If it is counted, then by DD-RSH-CAM's own states, at 0 and −1, (0/−1) lies 0.12 eV above the valence-band top. The energy of so spread a hole depends on the cell. At its one k-point, the perfect crystal's highest filled level lies 0.28 eV below the valence-band top, and the hole gains up to 0.22 eV by exchange with itself."]}, "run_times": {"this_property": ["Our DFT code, r²SCAN DFPT permittivity and Born charges with their ground state (8 atoms, 128 k-points, further k-points of its own for the field's response): 69 s on 16 vCPUs (AMD EPYC).", "Our DFT code, RPA@r²SCAN dielectric matrix at one q-point with its ground state (8 atoms, 4 k-points, 819 empty bands, 150 eV screening cutoff): 29 s on 16 vCPUs (Intel Xeon).", "Our DFT code, DD-RSH-CAM single point (8 atoms, 75 k-points): 2.6 min on 16 vCPUs (Intel Xeon).", "Our DFT code, DD-RSH-CAM's screened stand-in single point with band energies (8 atoms, 75 k-points, bands at 3 k-points): 2.0 min on 16 vCPUs (AMD EPYC).", "Our DFT code, r²SCAN single point, 2 runs (8 atoms): 8 s (48 k-points) and 55 s (200 k-points) on 4 vCPUs.", "Our DFT code, r²SCAN single point with band energies, 3 runs (8 atoms): from 7 s (48 k-points, bands at 20 k-points) to 31 s (48 k-points, bands at 106 k-points) on 4 vCPUs, summing to 51 s.", "Our DFT code, HSE06 single point with band energies (8 atoms, 75 k-points, bands at 3 k-points): 91 s on 16 vCPUs (AMD EPYC).", "Our DFT code, r²SCAN DFPT Γ-point phonons, permittivity and Born charges with their ground state (8 atoms, 128 k-points, further k-points of its own for the field's response): 1.9 min on 16 vCPUs (AMD EPYC).", "pydefect, finite-size charge corrections, 9 runs: 2 to 3 s each on 4 vCPUs (AMD EPYC), summing to 19 s.", "Its runs, timed or not, include those on the perfect crystal, and the semilocal search for the defect's structures."]}}